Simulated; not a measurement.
{"formula": "GaF3", "space_group": "Fd-3m", "property": "band gap", "method": {"name": "HSE06, without phonons or spin–orbit coupling, but for the values that name the coupling", "program": "dft"}, "notes": ["HSE06's band edges were sought on its k-mesh, at points where the ground state's bands lie at or near their edges, and where its own levels pointed to a narrower gap. So a place that symmetry doesn't fix is usually taken from those bands, and is only rough.", "Coordinates of k are in the reciprocal axes of the conventional cell."], "values": {"band_gap_eV": 7.93, "gap_type": "indirect", "valence_top_at": "near k = (0.67, 0.67, 0)", "conduction_bottom_at": "Γ", "least_direct_gap_eV": 8.09, "least_direct_gap_at": "Γ", "band_gap_with_spin_orbit_eV": 7.93}, "measured": ["Measured on GaF3 (rhombohedral, R-3c): band gap 9.6 eV.", "Measured on GaF3 (R-3c): band gap 9.8 eV."], "structure": {"origin_choice": 2, "cell": {"a": 10.056}, "sites": [["Ga", "16c", 0, 0, 0], ["F", "48f", 0.3135, 0.125, 0.125]], "relaxed_in": "r²SCAN", "starting_structure": "a calculated one from the Open Quantum Materials Database"}, "ground_state": {"method": "r²SCAN", "program": "dft", "energy_above_hull_meV_per_atom": 17, "band_gap_eV": 6.45, "magnetic_order": "none"}, "notes_on_the_results": {"notes": ["Spin–orbit coupling doesn't change the gap in r²SCAN on this structure, and so is taken not to change HSE06's.", "The remaining notes are on the crystal's structure and ground state.", "The crystal lies 17 meV per atom above another structure of this formula, a measured one (COD 8100893) in space group R-3c."], "on_the_method": {"known_error": "In our tests on 19 halides to which it gave over 6 eV, HSE06 was 2 eV narrower than the measured gap on average."}}, "run_times": {"this_property": ["HSE06 single point with band energies, 2 runs (16 atoms, 3×3×3 k-mesh): 11 s (bands at 1 k-point) and 14 s (bands at 3 k-points) on 16 vCPUs (AMD EPYC).", "r²SCAN+SOC single point with band energies (16 atoms, 4×4×4 k-mesh, with a search for the band edges over many further k-points): 9 s on 16 vCPUs (AMD EPYC).", "Together these used 9.1 vCPU-minutes.", "Of these, the runs added for a study of the band edges with spin–orbit coupling (methods run: r²SCAN+SOC) used 2.4 vCPU-minutes.", "A calculation may also rest on runs that weren't added for it."]}}